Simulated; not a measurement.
{"what": "The passage of one Na atom through monolayer 1T-ZrS₂ with two S vacancies, one in each face and as close as they can be.", "series": ["Metals through monolayer 1T-ZrS₂ with two S vacancies, one in each face and as close as they can be (the metal changes)", "Na through openings in monolayer 1T-ZrS₂ (the opening changes)", "Na through sheets with two chalcogen vacancies, one in each face and as close as they can be (the sheet changes)"], "method": "Plane-wave PAW DFT in our DFT code, with a smooth cutoff about 330 eV, Gaussian smearing of 0.01 eV, a dipole correction and a search for lower electronic states at each minimum and top. Structures, and every value that names no other method, are from r²SCAN+rVV10 on Γ alone, at its own lattice constant. The values of HSE06+rVV10, rev-vdW-DF2, RPBE are single points at those structures, and not their own minima or saddles. HSE06's rVV10 has our DFT code's own fitted damping. RPBE has no dispersion. Each value under energies includes the change that r²SCAN+rVV10 gave on a Γ-centred 3×3 k-mesh. The periodic cell is neutral, with one guest, and the sheet free-standing, with no substrate, metal film or field. Energies are static, with no zero-point or thermal terms, and with collinear spin and no spin–orbit coupling.", "search": "The learned potential PET-MAD-S 1.6 proposed the structures: it dropped the atom on up to ten spots of each face (or of one, where they're alike) and put it at 16 random places in the sheet, all within 3.4 Å of the defect's middle, and relaxed 7 ways through, of which 3 had their minima relaxed in DFT. The minima and tops given here were then relaxed in r²SCAN+rVV10, with every atom free and the cell fixed, the tops by a climbing elastic band. The atom was also dropped into the widest channel in r²SCAN+rVV10 itself. The path is the lowest over all those hops, which may be joined through copies by symmetry. Hops that looked far lower than the highest weren't climbed. No path was tried on which the atom stays behind in place of one of the sheet's, so a lower route may exist. The landings and the path were chosen on the coarser k-mesh. In choosing the deepest minimum, one more within 0.15 eV of the lowest was also compared on the finer one.", "lab_check": "The barriers are unchecked, as we found no measured one for a metal's passage through a known opening. Against related measurements, mostly on supported sheets or bulk crystals, r²SCAN+rVV10 missed two of our marks. Taking a top under the free atom's energy plus 0.3 eV as passable, it gave 4 of 5 reported outcomes (3 of them inferred with DFT's help), but not the only one that was blocked, Au at bilayer silica. For K on graphene it gave a binding 46% (0.46 eV) stronger, and a height just over 7% lower, than those on graphite, against marks of 25% and 7%. It met our marks on 6 bond lengths in graphene's holes (1.2% off on average; 4 are EXAFS fits of N-doped carbon powders) and on adatoms' sites and magnetism (5 of 6 right, but not Co's site).", "known_errors": "The search can miss a lower path or minimum. A second one, with other random starts and twice the effort, moved 5 of 58 random cases' barriers by over 0.1 eV: one down by 0.4 eV (53%), and four up by 8 to 14%. Another learned potential led DFT to a barrier over 0.1 eV lower in 2 of 27 (by 4 to 5%), and to such a deeper minimum in 1 of 28 (by 7% of its binding). Cells about twice as large moved 10 barriers by 0.05 eV on average (1.5% of their mean, but 45% of the smallest), and their binding energies by up to 7%, though the cases that depend most on the k-mesh weren't among them. In 4 cases VASP, on the same structures, differed by up to 0.02 eV in the barrier (at most 8%) and up to 0.13 eV in the binding energy (29% of that one).", "definitions": "A minimum counts if the guest has pulled none of the sheet's atoms from its place and lies within 4.2 Å of the defect's axis, or else only where no other was found. A landing is the lowest such one that an atom dropped from that side relaxed into, which can lie within the sheet, or at which the proposed paths stopped at over 1.9 Å from the middle on that side, if the way from there has the same top. A barrier is the path's top over that landing, so it leaves out the energy to get away again afterwards. The binding energy is the free atom's and the empty sheet's, less that of the deepest minimum that counts, which needn't lie on the path. A height is over the sheet's middle plane, as that lies about the atom. The solid metal is bcc Na.", "empty_sheet": {"cell": "Zr16S30", "unstrained_lattice_constant_A": 3.678, "faces_are_alike": true, "widest_straight_channel_radius_to_the_nuclei_A": 2.24, "cell_moment_muB": {"r²SCAN+rVV10": 2.0, "HSE06+rVV10": 2.0, "rev-vdW-DF2": 2.0, "RPBE": 2.0}, "about_the_moments": "On the finer k-mesh r²SCAN+rVV10 gives the cell 2.22 μB, so these moments, and the splitting of any levels, come partly from the coarser one.", "highest_filled_and_lowest_empty_level_from_the_upper_vacuum_eV": {"r²SCAN+rVV10": [-5.22, -5.12], "HSE06+rVV10": [-5.25, -4.98]}, "about": "This is the lowest form that was found from starts near the plain cut. One whose atoms have hopped to other sites could be lower.", "largest_move_as_the_opening_relaxed_A": 0.41}, "free_atom_moment_muB": {"r²SCAN+rVV10": 1.0, "HSE06+rVV10": 1.0, "rev-vdW-DF2": 1.0, "RPBE": 1.0}, "outcome": "In its deepest minimum the guest has opened a bond of the sheet, and pushed one S 2.5 Å from its site. That minimum still counts, as each atom keeps at least half of its bonds.", "energies": {"barrier_from_above_eV": {"r²SCAN+rVV10": 2.12, "HSE06+rVV10": 1.97, "rev-vdW-DF2": 2.04, "RPBE": 2.02}, "top_over_the_free_atom_eV": {"r²SCAN+rVV10": -0.3, "HSE06+rVV10": -0.35, "rev-vdW-DF2": -0.34, "RPBE": -0.21}, "deepest_minimum_over_the_solid_metal_eV": {"r²SCAN+rVV10": -1.29}, "top_over_the_solid_metal_eV": {"r²SCAN+rVV10": 0.83}, "deepest_minimum_over_an_adatom_on_the_perfect_sheet_eV": {"r²SCAN+rVV10": 0.2, "HSE06+rVV10": 0.13, "rev-vdW-DF2": 0.06, "RPBE": 0.01}, "top_over_an_adatom_on_the_perfect_sheet_eV": {"r²SCAN+rVV10": 2.32, "HSE06+rVV10": 2.1, "rev-vdW-DF2": 2.1, "RPBE": 2.03}}, "rates": {"about": "log₁₀ of the passages a second of an atom at the upper landing, by Arrhenius's law with an assumed, and not calculated, attempt frequency of 10¹³ per second. It leaves out getting away on the far side, and the atom's leaving by easier ways.", "at_100_C": {"r²SCAN+rVV10": -15.6, "HSE06+rVV10": -13.6, "rev-vdW-DF2": -14.6, "RPBE": -14.3, "spread_in_decades": 2.0}, "at_400_C": {"r²SCAN+rVV10": -2.9, "HSE06+rVV10": -1.7, "rev-vdW-DF2": -2.3, "RPBE": -2.1, "spread_in_decades": 1.1}}, "landing_from_above": {"height_A": 3.1, "nearest_neighbours_A": {"S": [2.8, 2.81], "Zr": [3.34]}, "guest_hirshfeld_moment_muB": 0.0, "guest_bader_charge_e": 0.91, "sheet_bonds_opened": ["S–Zr from 2.64 to 4.49 Å"], "sheet_bonds_made": ["S–Zr from 4.62 to 2.64 Å"], "largest_move_of_a_sheet_atom_A": 2.49, "cell_moment_muB": {"r²SCAN+rVV10": 1.0, "HSE06+rVV10": 1.0, "rev-vdW-DF2": 1.0, "RPBE": 1.0}, "about_the_moments": "On the finer k-mesh r²SCAN+rVV10 gives the cell 0.56 μB, so these moments, and the splitting of any levels, come partly from the coarser one.", "highest_filled_and_lowest_empty_level_from_the_upper_vacuum_eV": {"r²SCAN+rVV10": [-5.18, -5.04], "HSE06+rVV10": [-5.25, -4.88]}}, "top_of_the_path": {"height_A": 1.88, "nearest_neighbours_A": {"S": [2.72, 2.84, 2.94], "Zr": [3.5, 3.62]}, "guest_hirshfeld_moment_muB": 0.0, "guest_bader_charge_e": 0.88, "sheet_bonds_opened": ["S–Zr from 2.49 to 3.85 Å"], "sheet_bonds_made": ["S–Zr from 4.22 to 2.43 Å"], "largest_move_of_a_sheet_atom_A": 2.53, "cell_moment_muB": {"r²SCAN+rVV10": 1.0, "HSE06+rVV10": 1.0, "rev-vdW-DF2": 1.0, "RPBE": 1.0}, "highest_filled_and_lowest_empty_level_from_the_upper_vacuum_eV": {"r²SCAN+rVV10": [-5.18, -4.98], "HSE06+rVV10": [-5.24, -4.82]}, "energy_of_bending_the_sheet_alone_eV": 1.98}, "lower_minimum_away_from_the_opening": {"under_the_deepest_that_counts_eV": 0.4, "height_A": -3.39, "from_the_axis_A": 4.77, "nearest_neighbours_A": {"S": [2.73, 2.8, 2.81], "Zr": [3.46]}, "sheet_bonds_opened": ["S–Zr from 2.64 to 4.36 Å"], "sheet_bonds_made": ["S–Zr from 4.62 to 2.62 Å"]}, "path": {"about": "From above to below, in r²SCAN+rVV10, without the finer mesh. Energies count from the landing from above, and the images' include the smearing's entropy.", "steps": [{"minimum_eV": 0.0, "height_A": 3.1, "nearest_neighbours_A": {"S": [2.8, 2.81], "Zr": [3.34]}}, {"hop": "a copy of another by symmetry", "top_eV": 2.09, "images_height_A": [3.1, 2.71, 1.88, 0.63, -1.34, -3.16, -3.34, -3.43, -2.81], "images_eV": [0.0, 0.34, 2.09, 1.78, 1.59, 1.35, 0.67, 0.16, 0.25], "images_cell_moment_muB": [1.0, 1.0, 1.0, 1.0, 1.0, 1.0, 1.0, 1.0, 1.0], "its_dips_relaxed": [{"minimum_eV": -0.06, "height_A": -3.27, "nearest_neighbours_A": {"S": [2.69, 2.77, 2.79]}}]}, {"minimum_eV": 0.25, "height_A": -2.81, "nearest_neighbours_A": {"S": [2.79, 2.79], "Zr": [3.6, 3.6]}}, {"hop": "not climbed, as it looked far lower than the highest"}, {"minimum_eV": 0.27, "height_A": -2.93, "nearest_neighbours_A": {"S": [2.75, 2.87], "Zr": [3.6, 3.68]}}, {"hop": "not climbed, as it looked far lower than the highest"}, {"minimum_eV": 0.0, "height_A": -3.1, "nearest_neighbours_A": {"S": [2.8, 2.81], "Zr": [3.34]}}], "crosses_this_far_from_the_axis_A": 1.1, "higher_paths_tops_eV": [2.14, 2.38]}, "structures": {"about": "Cartesian positions in Å, from r²SCAN+rVV10, of the guest and of 24 of the sheet's atoms about its way.", "cell": [[14.714, 0.0, 0.0], [-7.357, 12.742, 0.0], [0.0, 0.0, 17.0]], "empty": ["Zr -1.08 1.88 0.00", "Zr -2.81 4.87 0.00", "S -0.90 3.76 1.49", "S -2.80 2.66 -1.49", "Zr 2.81 -4.87 0.00", "Zr 1.08 -1.88 0.00", "S 2.80 -2.66 1.49", "S 0.90 -3.76 -1.49", "Zr 3.03 1.75 -0.27", "S 4.54 0.57 1.35", "S 2.62 -0.50 -1.39", "Zr 0.93 4.80 -0.05", "S 2.76 3.65 1.35", "S 0.88 2.52 -1.39", "Zr 4.62 -1.59 -0.05", "S 4.75 2.74 -1.58", "S -4.75 -2.74 1.58", "Zr -4.62 1.59 0.05", "S -2.62 0.50 1.38", "S -4.54 -0.57 -1.35", "Zr -0.93 -4.80 0.05", "Zr -3.03 -1.75 0.27", "S -0.88 -2.52 1.39", "S -2.76 -3.65 -1.35"], "landing_from_above": ["Na 1.04 -0.98 2.76", "Zr -1.36 1.92 0.70", "Zr -2.85 4.96 0.08", "S -0.95 4.00 1.79", "S -2.62 2.62 -1.20", "Zr 2.80 -4.81 -0.18", "Zr 1.25 -1.82 -0.47", "S 2.79 -2.56 1.25", "S 0.91 -3.84 -1.76", "Zr 3.11 1.49 -0.25", "S 4.60 0.48 1.32", "S 2.93 -0.52 -1.81", "Zr 0.92 5.14 0.28", "S 2.66 3.53 1.19", "S 0.67 0.65 0.24", "Zr 4.74 -1.61 -0.30", "S 4.68 2.74 -1.65", "S -4.74 -2.67 1.58", "Zr -4.75 1.66 0.11", "S -2.93 0.48 1.80", "S -4.46 -0.46 -1.33", "Zr -0.93 -4.78 -0.14", "Zr -3.02 -1.69 0.26", "S -0.72 -2.42 1.11", "S -2.77 -3.53 -1.43"], "top_of_the_path": ["Na -0.05 0.17 1.95", "Zr -2.57 2.61 1.91", "Zr -2.71 4.95 0.10", "S -0.90 4.35 2.04", "S -2.53 2.52 -0.59", "Zr 2.91 -4.87 -0.33", "Zr 1.29 -1.89 -0.70", "S 2.74 -2.60 1.05", "S 1.01 -3.88 -1.97", "Zr 3.06 1.67 -0.18", "S 4.57 0.43 1.30", "S 2.89 -0.36 -1.77", "Zr 0.91 4.64 0.27", "S 3.00 3.70 1.48", "S 0.64 1.98 -0.12", "Zr 4.72 -1.61 -0.34", "S 4.72 2.74 -1.60", "S -4.75 -2.83 1.45", "Zr -4.71 1.45 0.12", "S -2.99 0.19 1.88", "S -4.53 -0.55 -1.45", "Zr -0.88 -4.85 -0.31", "Zr -3.09 -1.70 0.17", "S -0.66 -2.21 0.79", "S -2.81 -3.61 -1.51"]}, "run_times": ["relaxation with r²SCAN+rVV10 in our DFT code (3 atoms): 7 s on 8 vCPUs (AMD EPYC).", "starting structures, relaxed by the learned potential PET-MAD-S 1.6 (46 atoms): 48 s on 4 vCPUs (AMD EPYC).", "r²SCAN+rVV10 relaxations in our DFT code, with searches for lower electronic states, 29 runs (46 to 47 atoms): 72 to 644 s each on 16 vCPUs (AMD EPYC).", "a search for resting places and paths, by the learned potential PET-MAD-S 1.6 (47 atoms): 371 s on 8 vCPUs (Intel Xeon).", "r²SCAN+rVV10 climbing elastic band in our DFT code, with a search for lower electronic states at its top, 3 runs (47 atoms): 705 to 828 s each on 16 vCPUs (AMD EPYC).", "single points in our DFT code, with searches for lower electronic states, by r²SCAN+rVV10, rev-vdW-DF2, RPBE, 6 runs (1 to 47 atoms): 23 to 867 s each on 16 vCPUs (AMD EPYC, AMD EPYC 9755).", "HSE06+rVV10 single point in our DFT code, started from r²SCAN+rVV10's, with searches for lower electronic states, 5 runs (1 to 47 atoms): 13 to 54 s each on one H200.", "single points in our DFT code, with searches for lower electronic states, by r²SCAN+rVV10 (46 atoms): 117 s on 16 vCPUs (AMD EPYC).", "r²SCAN+rVV10 relaxation of the solid metal in our DFT code (1 atoms): 6 s on 8 vCPUs (AMD EPYC)."]}